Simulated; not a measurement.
{"formula": "Li2CuF4", "space_group": "P4_122", "property": "electric field gradients and quadrupole couplings", "method": {"name": "r²SCAN+U (U = 3 eV on Cu)", "program": "dft", "known_error": "In our tests on 74 crystals, none a known magnet or with a U, 83 quadrupole couplings lay typically 10% from the measured ones, but small ones can be far off, and in four salts with nearly degenerate d orbitals Fe's Mössbauer splittings were mostly 1.6 to 3 times too large."}, "notes": ["The gradients are for atoms at rest. Vzz is the tensor's principal value of largest size. A coupling is the size of eQVzz/h, for the isotope's tabulated quadrupole moment Q (Stone, IAEA, INDC(NDS)-0833, 2021). A site's number counts its element's sites in the structure's order.", "The gradients are those of the magnetic state, whose order, uneven filling of the orbitals or slight distortion can give a site a gradient or an asymmetry that the structure's symmetry forbids. Where it makes a site's atoms differ, the largest is given. An NQR line leaves out the hyperfine field of that order, which would split it.", "The remaining notes are on the crystal's structure and ground state.", "In our tests on five chlorides and bromides, the gap in r²SCAN with a U was up to 1.5 eV too narrow. We have tested no fluoride, whose gap may be several eV too narrow.", "r²SCAN+U can choose the wrong magnetic order, or give one to a crystal that really has none."], "caution": "Some of these results are doubtful; see the notes after them.", "values": {"sites": {"Li1": {"Vzz_1e21_V_per_m2": 0.088, "asymmetry": 0.25, "isotope": "7Li", "quadrupole_coupling_size_MHz": 0.085, "highest_NQR_line_MHz": 0.043}, "Li2": {"Vzz_1e21_V_per_m2": -0.032, "asymmetry": 0.84, "isotope": "7Li", "quadrupole_coupling_size_MHz": 0.031, "highest_NQR_line_MHz": 0.017}, "Cu": {"Vzz_1e21_V_per_m2": -24.1, "asymmetry": 0.05, "Vzz_axis": "along c", "isotope": "63Cu", "quadrupole_coupling_size_MHz": 128, "highest_NQR_line_MHz": 64.0}, "F1": {"Vzz_1e21_V_per_m2": 7.03, "asymmetry": 0.33}, "F2": {"Vzz_1e21_V_per_m2": 6.35, "asymmetry": 0.45}}}, "structure": {"cell": {"a": 5.705, "c": 8.812}, "sites": [["Li", "4a", 0, 0.235, 0], ["Li", "4c", 0.2543, 0.2543, 0.375], ["Cu", "4b", 0.5, 0.2361, 0], ["F", "8d", 0.0072, 0.2543, 0.7592], ["F", "8d", 0.2558, 0.4711, 0.0045]], "relaxed_in": "r²SCAN+U (U = 3 eV on Cu)", "starting_structure": "a calculated one from the Alexandria database"}, "ground_state": {"method": "r²SCAN+U", "program": "dft", "energy_above_hull_meV_per_atom": 3, "magnetic_order": "antiferromagnetic"}, "notes_on_the_results": {"notes": ["Among the atoms of Cu, Vzz lies along 4 different directions.", "By Löwdin's projections, Cu's d orbitals hold 9.17 electrons, and dxy + dx²−y² − (dxz + dyz)/2 − dz² is −0.78, with z along the axis of Vzz. These counts move charge from anions to cations, so they compare only between sites with like neighbours, and to about 0.03 electron. A positive imbalance makes Vzz more positive, but uneven p orbitals, which aren't counted, often outweigh it.", "Where the asymmetry is near 1, Vzz's sign and axis say little.", "The remaining notes are on the crystal's structure and ground state.", "The electrons with a U may settle in several states, and this is the lowest that a search found in this cell."]}, "run_times": {"this_property": ["r²SCAN+U single point with electric field gradients (56 atoms, 96 k-points, spin-polarised): 87 s on 16 vCPUs (Intel Xeon).", "r²SCAN+U single point (56 atoms, 96 k-points, spin-polarised): 2.6 min on 16 vCPUs (Intel Xeon).", "Together these used 65 vCPU-minutes."]}}